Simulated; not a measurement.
{"reaction": "[Au(C₃H₃O₄)(H₂O)] ⇌ [Au(C₃H₃O₄)(OH)]⁻ + H⁺", "what": "Loss of a proton from Au(I) with 1 × malonate, at a net charge of 0", "ligand": {"name": "malonate", "as_a_neutral_molecule": "C₃H₄O₄", "SMILES_without_its_movable_protons,_and_with_its_donors_numbered": "[O-:1]C(=[O:2])CC([O-:3])=[O:4]"}, "about": "An equilibrium in water at 25 °C and infinite dilution, of the sort that decides what wet etches, cleans and polishes dissolve and keep in solution. A complex here has one central atom, and is given in its lowest form found, with whatever number of bound waters that has. Ions and ligands are crossed to fill series, so many of these species would really precipitate, polymerise or react further, or form too slowly to be seen, and none of that is considered.", "series": ["Loss of a proton from M(I) with 1 × malonate, at a net charge of 0", "Loss of a proton from Au(I) with 1 × L, at a net charge of 0", "Loss of a proton from Au(I) with n × malonate, at a net charge of +2 − 2n", "Loss of a proton from Au(I) with 1 × malonate, at a net charge of q"], "method": {"solvent": "There are two models of the water, both inside a continuum. The fuller one gives each solute 12 explicit outer waters, beyond any that are bound to its centre. The other has no outer waters. The continuum has no hydrogen bonds, and hydrates small or highly charged ions too weakly, so without outer waters a reaction that neutralises charge is often too favourable by many powers of ten.", "structures": "The learned potential OrbMol-v2, with a cheap continuum and corrections from DFT, searched the number of bound waters, the donors, the protons' places, the shape and the conformation. The lowest forms were then relaxed in B3LYP-D4 by PySCF, in C-PCM water with SMD's radii, with def2-SVP on H to F, def2-TZVP on heavier atoms (less the main groups' f functions), and diffuse functions on N, chalcogens and halogens. They were ranked by their free energy in ωB97M-V, the main method, less 8 kJ/mol for each bound water, which is our estimate of its gain from outer waters. The lowest was given outer waters, as were any close second and any likely form with one or two more bound waters, which may last only among outer ones. The lowest of those was then taken, by that method and the potential's vibrations, or by DFT's own where those were in doubt. It's used in every method. The model with no outer waters uses the form from which that cluster was begun, which needn't be its own lowest. Except under its clusters, a species is described below as it is with no outer waters.", "outer_waters": "The learned potential searched about 250 arrangements of the outer waters on that form, and B3LYP-D4 relaxed the whole of the likeliest cluster in which the solute keeps its protons and ligands. Its vibrations are from one-sided differences of DFT's forces, less the potential's estimate of their anharmonic error. A solute X has the chemical potential of X(H₂O)₁₂, less that of (H₂O)₁₂ at a twelfth of the liquid's concentration. One minimum so stands for the liquid's many arrangements. Bound waters may come off as it relaxes, which leaves more than 12 outer ones, and those further ones are subtracted at water's own chemical potential. The solute's conformation isn't searched again among the waters, so it may keep an inner hydrogen bond that they would really open. A free ligand, or an ion with only water's ligands, usually has the mean of two or three independent searches. Any CCSD(T) value with outer waters is ωB97M-V's, plus what CCSD(T) changes in the reaction without them, in which each proton is for this counted as H₃O⁺ less H₂O. There is none if a species has another form among the waters.", "free_energies": "All methods share the terms for nuclear motion: a rigid rotor with B3LYP-D4's unscaled harmonic vibrations, from differences of its forces, with Grimme's free-rotor entropy for modes under about 100 cm⁻¹. Small imaginary wavenumbers, which waters' nearly free turns often give, count as real. The terms include the spin's multiplicity and the symmetry number, which for a complex and its clusters is that of its donors on the nearest ideal polyhedron, halved if it's chiral and its ligand isn't. A linear complex has the whole molecule's, if that is larger. Other forms, conformers and orbital degeneracy aren't counted. Solutes are at 1 mol/L, and water is the pure liquid.", "energies": "Final energies are single points by PySCF, in the def2-TZVPD basis with density fitting, in SMD's continuum of water at 25 °C, with SMD18's radii for Br and I and at least 2 Å for each metal. Elements past Kr have def2's scalar-relativistic core potentials, and there is no other relativity, no spin–orbit coupling and no counterpoise correction. The second continuum is C-PCM, with 1.2 times the van der Waals radii (1.32 Å for H, and at least 2.4 Å for metals) and no surface tensions. The values in a vacuum are on the same structures. There most ions with two or more negative charges don't bind their last electrons, which only the basis holds in. CCSD(T) is a composite estimate of its basis limit in a vacuum, with ωB97M-V's solvation energy added: Hartree–Fock in quadruple zeta, MP2's correlation extrapolated from triple and quadruple zeta (both by PySCF), and Psi4's DLPNO-CCSD(T) less its local MP2 in triple zeta, with its normal cut-offs, but for a tight one on pairs and looser ones on triples. The bases are jun-cc-pV(n+d)Z for H, B to F and Al to Cl, cc-pwCVnZ for the d block, and aug-cc-pwCVnZ less its highest diffuse shell for the heavier p block, with core potentials from Cu on. The d block's outer cores and the heavier p block's d shells are correlated, and other cores are frozen. On 14 small reactions of ours, the local approximation was 0.014 eV (0.6% of their mean size) from canonical CCSD(T) on average, and at most 0.04 eV (3%), and bound every complex a little too weakly.", "water": "With outer waters, a water molecule's chemical potential is the step from (H₂O)₁₂ to (H₂O)₁₃, by the means of about 16 searches of each. Without them, it's that of one molecule in the continuum, at 55.34 mol/L.", "protons": "With outer waters, the proton's chemical potential is calculated, as the step from (H₂O)₁₂ to H⁺(H₂O)₁₂. Without them it isn't calculated: its hydration free energy is −1112.5 kJ/mol, which Tissandier and colleagues derived from measurements (as given by Kelly, Cramer and Truhlar, J. Phys. Chem. B 111, 408).", "properties": "Charges, spins and Wiberg's bond orders are of ωB97M-V's orbitals in SMD, in intrinsic atomic orbitals that are built on the free atoms' Hartree–Fock orbitals. The frontier levels are that calculation's too, where the lowest empty one is often a diffuse state, and the dipole is about the centre of mass.", "tests": "Of 464 species that were searched again with twice the starts, 13 came out over 14 kJ/mol lower with outer waters, which is 2.5 powers of ten in a constant, and 13 as much higher. The largest fall was 25 kJ/mol. Of 925 searches of outer waters on ions that had several, 1 ended over 25 kJ/mol above their middle one, or the lower of two. Such a stray is left out, but wouldn't be noticed in a complex with a ligand, which nearly always has only one. In 189 reactions with no outer waters, ωB97M-V/def2-QZVPPD was 2.9 kJ/mol from the main method on average (4.2% of their free energies' mean size). In 189 reactions with no outer waters, ωB97M-V by Psi4 was 0.9 kJ/mol from the main method on average (1.3% of their free energies' mean size).", "runs": "The runs below include those on rival forms, whose warnings needn't apply to the forms that are used."}, "results": [{"model": "with 12 outer waters", "equation": "[Au(C₃H₃O₄)(H₂O)] ⇌ [Au(C₃H₃O₄)(OH)]⁻ + H⁺", "known_error": "Against 183 pKa values of complexes and oxoacids that were measured, or follow from measured constants, ωB97M-V's values with 12 outer waters were 1.6 powers of ten off on average (26% of their mean size), with a mean error of −0.3. The other methods' average misses were: PBE0-D3(BJ) 2.2, r²SCAN-D4 2.6, CCSD(T) 2.1 (on 81). Between like-charged cases that differ only in the ion or the ligand, the 1548 changes were off by 55% of their measured mean size, and 90% of the 1221 of a power of ten or more had the right sign. Within one oxidation state, the 563 changes were off by 80% of their measured mean size, and 85% of the 362 of a power of ten or more had the right sign. The check of ωB97M-V, whose marks were 2 powers of ten, 50% and 85%, was missed. For the 50 with this case's charges, the mean error was −1.0, with a standard deviation of 2.2. Too few have this ion or this ligand to give an error for those.", "scatter": "Independent searches of one solute's outer waters scatter by about 6 kJ/mol, which here is a standard deviation of about 1.4 in the value.", "pKa": {"ωB97M-V": 5.7, "PBE0-D3(BJ)": 4.9, "r²SCAN-D4": 3.7, "CCSD(T)": 5.2}, "agreement": "The 4 methods agree in sign, and span 2.0, or 35% of ωB97M-V's value. They share the structures and the model of the water, whose errors aren't in that spread."}, {"model": "with no outer waters", "equation": "[Au(C₃H₃O₄)(H₂O)] ⇌ [Au(C₃H₃O₄)(OH)]⁻ + H⁺", "known_error": "Against 184 pKa values of complexes and oxoacids that were measured, or follow from measured constants, ωB97M-V's values with no outer waters were 3.7 powers of ten off on average (61% of their mean size), with a mean error of −1.6. The other methods' average misses were: PBE0-D3(BJ) 3.7, r²SCAN-D4 3.6, LC-ωPBE-D3(BJ) 3.8, CCSD(T) 4.3 (on 98). Between like-charged cases that differ only in the ion or the ligand, the 1583 changes were off by 91% of their measured mean size, and 87% of the 1256 of a power of ten or more had the right sign. Within one oxidation state, the 564 changes were off by 118% of their measured mean size, and 85% of the 363 of a power of ten or more had the right sign. The check of ωB97M-V, whose marks were 2 powers of ten, 50% and 85%, was missed. For the 51 with this case's charges, the mean error was −1.4, with a standard deviation of 3.9. Too few have this ion or this ligand to give an error for those.", "pKa": {"ωB97M-V": 3.8, "PBE0-D3(BJ)": 5.1, "r²SCAN-D4": 3.2, "LC-ωPBE-D3(BJ)": 6.2, "CCSD(T)": 5.0}, "agreement": "The 5 methods agree in sign, and span 3.0, or 79% of ωB97M-V's value. They share the structures and the model of the water, whose errors aren't in that spread.", "in_another_continuum": {"ωB97M-V in C-PCM": 3.2}}], "free_energy's_parts_kJ_per_mol": {"ωB97M-V energy in a vacuum": 1294.1, "ωB97M-V SMD solvation": -108.3, "the protons' cited hydration": -1112.5, "B3LYP-D4 nuclear motion, with spin and symmetry": -51.5, "total with no outer waters": 21.7, "ωB97M-V change to the model with outer waters": 10.9, "total with 12 outer waters": 32.6}, "species": [{"species": "[Au(C₃H₃O₄)(H₂O)]", "spin": "singlet", "coordination_number": 2, "shape": "linear", "opposite_each_other": ["H₂O and carboxyl O of C₃H₃O₄"], "bonds_to_the_centre": [{"donor": "carboxyl O of C₃H₃O₄", "B3LYP-D4_lengths_Å": [2.032], "ωB97M-V_bond_orders": [0.38]}, {"donor": "H₂O", "B3LYP-D4_lengths_Å": [2.084], "ωB97M-V_bond_orders": [0.29]}], "ωB97M-V_charges_e": {"Au": 0.55, "C₃H₃O₄": -0.74, "H₂O": 0.18}, "the_ligands'_movable_protons_are_on": {"carboxyl O": 1}, "most_positive_proton": {"on": "O", "ωB97M-V_charge_e": 0.454, "B3LYP-D4_bond_length_Å": 0.975}, "ωB97M-V_levels_eV": {"highest filled": -9.831, "lowest empty": 0.589}, "ωB97M-V_dipole_D": 16.7, "ωB97M-V_SMD_solvation_energy_kJ_per_mol": -118.4, "CCSD_T1_diagnostic": 0.0163, "B3LYP-D4_zero_point_energy_kJ_per_mol": 238.2, "symmetry_number": 1, "searched": {"relaxations by the learned potential": 220, "constitutions ranked by DFT": 13, "forms that DFT began to relax": 9}, "B3LYP-D4_harmonic_wavenumbers_cm⁻¹": "26 40 63 69 102 140 174 199 321 424 428 480 554 591 666 688 736 759 912 928 964 973 1208 1277 1290 1343 1417 1478 1584 1614 1753 2944 3067 3125 3708 3775", "B3LYP-D4_atoms_Å": "Au 0.000 0.000 0.000; O 0.881 -1.737 0.578; C 1.541 -2.458 -0.257; O 1.702 -2.183 -1.460; C 2.147 -3.711 0.354; C 2.804 -4.708 -0.586; O 2.933 -4.365 -1.855; O 3.213 -5.785 -0.180; H 2.915 -3.394 1.081; H 1.383 -4.240 0.943; O -0.980 1.777 -0.473; H 2.508 -3.454 -1.974; H -1.152 1.859 -1.429; H -0.463 2.566 -0.228", "its_clusters_with_outer_waters": [{"hydrogen_bonds_given_to_the_outer_waters": 2, "hydrogen_bonds_taken_from_them": 3, "ωB97M-V_charge_on_them_e": 0.1, "B3LYP-D4_bonds_to_the_centre_Å": {"carboxyl O of C₃H₃O₄": [2.043], "H₂O": [2.057]}, "ωB97M-V_chemical_potential_less_that_with_no_outer_waters_kJ_per_mol": -1.0}], "the_first_cluster's_B3LYP-D4_atoms_Å": "Au 0.000 0.000 0.000; O 1.024 -1.750 0.248; C 1.342 -2.487 -0.752; O 1.018 -2.258 -1.934; C 2.166 -3.709 -0.386; C 2.625 -4.624 -1.510; O 2.254 -4.324 -2.743; O 3.312 -5.607 -1.282; H 3.060 -3.378 0.167; H 1.589 -4.319 0.327; O -0.976 1.803 -0.173; H 1.703 -3.478 -2.706; H -1.040 1.993 -1.172; H -0.371 2.507 0.213; O -3.776 1.543 -2.834; H -4.354 2.255 -3.147; H -3.881 1.536 -1.846; O 2.990 1.963 1.138; H 2.846 1.090 1.588; H 3.716 2.383 1.623; O 2.533 -0.452 2.368; H 2.208 -1.050 1.669; H 1.722 -0.222 2.879; O 0.998 3.930 -2.114; H 0.953 3.905 -1.133; H 0.182 3.473 -2.402; O -3.816 1.464 -0.097; H -4.270 2.253 0.286; H -2.863 1.618 0.052; O 0.839 3.507 0.668; H 1.636 2.964 0.922; H 0.694 4.144 1.384; O -4.430 3.697 3.643; H -4.536 4.560 4.074; H -3.492 3.479 3.765; O 0.630 0.146 -3.472; H 0.676 -0.634 -2.883; H 1.419 0.690 -3.230; O 2.681 1.828 -2.689; H 3.294 2.090 -3.392; H 2.145 2.638 -2.496; O -5.144 3.629 0.974; H -4.878 3.714 1.921; H -4.871 4.462 0.560; O 0.201 0.302 3.706; H -0.461 0.364 2.998; H 0.297 1.213 4.024; O -1.113 2.131 -2.741; H -0.588 1.350 -3.056; H -2.068 1.935 -2.913"}, {"species": "[Au(C₃H₃O₄)(OH)]⁻", "spin": "singlet", "coordination_number": 2, "shape": "linear", "opposite_each_other": ["OH and carboxyl O of C₃H₃O₄"], "bonds_to_the_centre": [{"donor": "carboxyl O of C₃H₃O₄", "B3LYP-D4_lengths_Å": [2.06], "ωB97M-V_bond_orders": [0.31]}, {"donor": "OH", "B3LYP-D4_lengths_Å": [2.006], "ωB97M-V_bond_orders": [0.46]}], "ωB97M-V_charges_e": {"Au": 0.47, "C₃H₃O₄": -0.78, "OH": -0.69}, "the_ligands'_movable_protons_are_on": {"carboxyl O": 1}, "most_positive_proton": {"on": "O", "ωB97M-V_charge_e": 0.395, "B3LYP-D4_bond_length_Å": 1.018}, "ωB97M-V_levels_eV": {"highest filled": -9.266, "lowest empty": 0.958}, "ωB97M-V_dipole_D": 5.68, "ωB97M-V_SMD_solvation_energy_kJ_per_mol": -226.7, "CCSD_T1_diagnostic": 0.0167, "B3LYP-D4_zero_point_energy_kJ_per_mol": 204.2, "symmetry_number": 1, "searched": {"relaxations by the learned potential": 220, "constitutions ranked by DFT": 13, "forms that DFT began to relax": 9}, "B3LYP-D4_harmonic_wavenumbers_cm⁻¹": "24 56 67 75 103 154 192 193 327 426 479 526 545 668 682 754 845 912 950 970 976 1210 1279 1297 1344 1430 1490 1605 1749 2838 3072 3119 3784", "B3LYP-D4_atoms_Å": "Au 0.000 0.000 0.000; O -0.762 -1.766 -0.738; C -1.846 -1.818 -1.413; O -2.554 -0.831 -1.708; C -2.244 -3.220 -1.853; C -3.496 -3.368 -2.703; O -4.185 -2.275 -2.973; O -3.854 -4.460 -3.119; H -1.405 -3.674 -2.404; H -2.378 -3.843 -0.954; O 0.762 1.704 0.737; H 1.608 1.479 1.154; H -3.702 -1.493 -2.536", "its_clusters_with_outer_waters": [{"hydrogen_bonds_given_to_the_outer_waters": 1, "hydrogen_bonds_taken_from_them": 6, "ωB97M-V_charge_on_them_e": -0.32, "B3LYP-D4_bonds_to_the_centre_Å": {"carboxyl O of C₃H₃O₄": [2.066], "OH": [2.011]}, "ωB97M-V_chemical_potential_less_that_with_no_outer_waters_kJ_per_mol": 2.9}], "the_first_cluster's_B3LYP-D4_atoms_Å": "Au 0.000 0.000 0.000; O -1.216 -1.460 -0.813; C -2.026 -1.214 -1.771; O -2.195 -0.090 -2.295; C -2.815 -2.419 -2.252; C -3.826 -2.199 -3.359; O -3.950 -0.995 -3.863; O -4.512 -3.129 -3.779; H -2.109 -3.194 -2.590; H -3.346 -2.861 -1.393; O 1.081 1.447 0.884; H 2.038 1.253 0.808; H -3.298 -0.387 -3.373; O -0.910 7.173 2.917; H -1.375 7.648 2.212; H -1.044 6.215 2.703; O -2.618 2.157 -0.572; H -2.663 1.737 0.324; H -2.460 1.420 -1.196; O -2.953 -1.627 1.557; H -2.600 -2.172 2.277; H -2.323 -1.747 0.822; O -2.758 1.123 1.981; H -1.883 1.294 2.410; H -2.841 0.145 1.904; O -1.237 4.501 2.402; H -0.899 4.258 1.501; H -2.197 4.267 2.382; O -0.287 3.624 -0.027; H -1.096 3.145 -0.318; H 0.314 2.892 0.271; O -4.212 -5.702 -2.696; H -4.331 -4.807 -3.082; H -4.898 -6.242 -3.116; O -3.894 3.671 2.334; H -3.661 2.720 2.274; H -4.187 3.900 1.423; O -0.354 1.887 3.127; H 0.261 1.715 2.364; H -0.593 2.834 3.030; O -4.536 4.079 -0.375; H -4.173 4.905 -0.728; H -3.862 3.389 -0.593; O -6.403 -2.640 -5.799; H -5.741 -2.819 -5.096; H -6.799 -3.504 -5.987; O 3.874 0.929 0.677; H 4.125 0.835 -0.256; H 4.087 0.068 1.069"}], "run_times": ["a search by a learned potential (OrbMol-v2, with a cheap continuum), with single points and forces by B3LYP-D4 in C-PCM water in PySCF, 2 runs (16 to 17 atoms): 224 to 235 s each on 16 vCPUs (AMD EPYC, Intel Xeon).", "relaxation of the likeliest forms by B3LYP-D4 in C-PCM water, in PySCF, 2 runs (16 to 17 atoms): 427 to 641 s each on 8 vCPUs (AMD EPYC).", "a search by a learned potential (OrbMol-v2, with a cheap continuum), with single points by B3LYP-D4 in C-PCM water in PySCF (3 atoms): 18 s on 8 vCPUs (AMD EPYC).", "relaxation of the likeliest forms by B3LYP-D4 in C-PCM water, in PySCF (3 atoms): 17 s on 4 vCPUs (AMD EPYC).", "vibrations by B3LYP-D4 in C-PCM water, in PySCF (3 atoms): 5 s on 4 vCPUs (AMD EPYC).", "def2-TZVPD single points in PySCF, in four functionals in SMD water, and in ωB97M-V also in C-PCM and a vacuum, 8 runs (3 to 14 atoms): 11 to 395 s each on 4 vCPUs (AMD EPYC, Intel Xeon).", "vibrations by B3LYP-D4 in C-PCM water, in PySCF, 2 runs (13 to 14 atoms): 137 to 188 s each on 16 vCPUs (AMD EPYC).", "a search for forms with more bound waters by a learned potential (OrbMol-v2, with a cheap continuum), with single points by B3LYP-D4 in C-PCM water in PySCF, 2 runs (16 to 17 atoms): 52 to 59 s each on 8 vCPUs (AMD EPYC).", "a search of outer waters by a learned potential (OrbMol-v2, with a cheap continuum), 2 runs (49 to 50 atoms): 633 to 821 s each on 32 vCPUs (AMD EPYC, Intel Xeon).", "relaxation with outer waters by B3LYP-D4 in C-PCM water, in PySCF, 2 runs (49 to 50 atoms): 708 to 1,268 s each on 16 vCPUs (AMD EPYC).", "vibrations with outer waters by B3LYP-D4 in C-PCM water, in PySCF, 4 runs (49 to 50 atoms): 1,301 to 2,415 s each on 32 vCPUs (AMD EPYC, Intel Xeon).", "def2-TZVPD single points in PySCF, in three functionals in SMD water, 2 runs (49 to 50 atoms): 1,026 to 1,250 s each on 16 vCPUs (AMD EPYC)."]}